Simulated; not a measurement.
{"formula": "Ca2Rh3Si5", "space_group": "C2/c", "property": "optical response and colour of a metal", "method": {"name": "r²SCAN", "program": "dft", "known_error": "In our tests on 21 metals, its reflectance near 633 nm missed the measured one by 4 percentage points in the median, but by 19 to 28 in copper, TiN and AuAl₂, and in an earlier test by 38 in VN."}, "notes": ["The spectrum is that of independent particles, without local fields or spin–orbit coupling. The free electrons' damping isn't calculated, but taken as 0.1 eV. The transitions between bands are smeared by 0.1 eV, and their lifetimes, which would smooth peaks and dips, are left out.", "A reflectance is a flat surface's at normal incidence, and the colour is that of its mirror reflection in daylight. They and ε are means over polarisations. The film is free-standing and has that mean ε, and the sunlight is AM1.5G. The sphere is far smaller than the wavelength, and a value for a range is a mean over photon energy.", "The lowest plasmon is taken as the first energy at which ε₁ rises through zero with an ε₂ under 2, or under 5 if that zero is sharp. The strongest peak of energy loss can lie far higher. Over 8 eV ε₁ often grazes zero, so the plasmon can be many eV wide, and another zero could have counted. Its energy hasn't been tested against measurement."], "structure": {"cell": {"a": 11.103, "b": 12.073, "c": 5.599, "beta": 118.87}, "sites": [["Ca", "8f", 0.2315, 0.1353, 0.2386], ["Rh", "4e", 0, 0.5022, 0.25], ["Rh", "8f", 0.0975, 0.1411, 0.6165], ["Si", "4e", 0, 0.0056, 0.25], ["Si", "4e", 0, 0.2828, 0.25], ["Si", "4e", 0, 0.7104, 0.25], ["Si", "8f", 0.1625, 0.3983, 0.1623]], "relaxed_in": "r²SCAN", "starting_structure": "a calculated one from the Alexandria database"}, "values": {"unscreened_plasma_energy_of_free_electrons_eV": 2.1, "least_unscreened_plasma_energy_over_polarisations_eV": 1.84, "polarisation_of_plasmon_and_onset": "in the direction in which the crystal conducts best", "lowest_plasmon_eV": 17.71, "interband_onset_eV": null, "reflectance_percent": {"450 nm": 41, "550 nm": 45, "633 nm": 49, "650 nm": 50}, "permittivity_at_633_nm": {"ε1": 0.12, "ε2": 16}, "interband_ε2": {"0.5 eV": 70, "0.75 eV": 46, "1 eV": 35, "1.25 eV": 27, "1.5 eV": 21, "2 eV": 15, "3 eV": 11, "5 eV": 9.6}, "colour_CIELAB": {"L*": 73, "a*": 1, "b*": 5, "C*": 5}, "sunlight_absorbed_by_an_opaque_piece_percent": 47, "daylight_through_a_10_nm_film_percent": 32, "width_of_hyperbolic_range_eV": 0.0, "absorption_of_a_small_sphere_in_water_um2_per_um3": {"400 to 700 nm": 18, "700 to 1350 nm": 6.0}, "mean_interband_ε2_from_800_to_2500_nm": 37}, "ground_state": {"method": "r²SCAN", "program": "dft", "energy_above_hull_meV_per_atom": 7, "magnetic_order": "none"}, "notes_on_the_results": {"notes": ["The free electrons' plasma energy is 2.10 eV (2.5 at 54° from c, 1.9 along b and 1.8 at 25° from a). The plasmon is given for light polarised in the direction in which the crystal conducts best. That polarisation's ε₁ first rises through zero at 0.94 eV, but with an ε₂ of 33 that is too damped to count as a plasmon. The lowest zero that is sharp, or has little loss, is the plasmon at 17.71 eV.", "For light polarised in the direction in which the crystal conducts best, the ε₂ of the transitions between bands is already over 1 at 0.3 eV, the lowest energy that is looked at, so no onset is given. A clear window, in which it stays under 1 just above the plasmon, is looked for only where the plasmon lies under 5 eV.", "At 633 nm, by axis, ε is −0.76 + 15i nearly perpendicular to the ab plane, 0.56 + 15i along b and 0.56 + 17i at 3° from a. Depending on the polarisation, the reflectance runs from 48 to 51%, a contrast of 3 points.", "The absorption of a small sphere of it in water has no strong, clear peak between 0.5 and 5 eV, but rises to 48 μm² per μm³ by 5 eV. The sphere's plasmon needs ε₁ near −3.5 and a small ε₂.", "From 4.97 eV to 7.26 eV, ε₁ is negative for one polarisation and positive for another, and that is the widest of several such stretches. But to count as hyperbolic it has to be larger in size than ε₂ in both, and no such range is 0.05 eV wide. Within that stretch it comes nearest at 6.20 eV, where ε is −1.1 + 7.3i along b and 0.89 + 6.6i along c."]}, "run_times": {"this_property": ["r²SCAN single point with independent-particle optics (20 atoms, 192 k-points, 96-point k-mesh for the optics, 240 bands, k·p interpolation between the k-points): 2.0 min on 16 vCPUs (Intel Xeon)."]}}